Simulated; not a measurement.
{"formula": "BaZn2GaSi", "space_group": "I4mm", "property": "relaxed structure and formation energy", "method": {"name": "r²SCAN", "program": "dft", "known_error": "On alloys and other crystals with few anions or none in our tests, it missed measured formation enthalpies by 0.05 eV per atom and volumes by 1.5% on average. Its competing phases and elements may have used any of our builds. Put on one zero, their energies agreed within 0.13 meV per atom in nine of ten, but about one magnetic run in fifty ended in another state."}, "notes": ["A learned potential took the relaxation's first steps, and DFT finished it. No distortion of lower symmetry was looked for, except any that an order of spins or orbitals brings, so the crystal may be unstable against one.", "The hull is built from a list of measured and predicted phases of these elements, in the same method. Most of those were relaxed by a learned potential and then loosely by DFT, which in a few left the potential's cell as it was.", "The states at the Fermi level are averaged over about 0.1 eV.", "The formation energy is relative to bcc Ba, hcp Zn, α-Ga and diamond Si.", "Our list of phases has no other structure of this formula, so none was compared."], "values": {"formation_energy_eV_per_atom": -0.371, "energy_above_hull_meV_per_atom": 23, "cohesive_energy_eV_per_atom": 2.87, "band_gap_eV": 0.0, "states_at_fermi_level_per_eV_per_atom": 0.31, "unenhanced_sommerfeld_coefficient_mJ_per_K2_per_mol_of_atoms": 0.74, "density_g_per_cm3": 5.76, "volume_Å3_per_atom": 21.08, "magnetic_order": "none", "dimensions_of_bonding": 3, "is_polar": true, "nearest_neighbours_Å": {"Ga–Si": 2.58, "Zn–Si": 2.6, "Ba–Ga": 3.39}, "neighbours": {"Ba": "4 Ga at 3.39 Å, 4 Si at 3.40 Å and 8 Zn (4 at 3.47 and 4 at 3.48 Å) [1 more Si at 4.04 Å]", "Zn": "2 Si at 2.60 Å, 2 Ga at 2.63 Å, 4 Zn at 3.14 Å and 4 Ba (2 at 3.47 and 2 at 3.48 Å)", "Ga": "1 Si at 2.58 Å, 4 Zn at 2.63 Å and 4 Ba at 3.39 Å", "Si": "1 Ga at 2.58 Å, 4 Zn at 2.60 Å and 4 Ba at 3.40 Å [1 more Ba at 4.04 Å]"}, "lowest_mixture_of_other_formulas": [{"formula": "BaZn13", "space_group": "Fm-3c", "share_of_atoms": 0.329, "formation_energy_eV_per_atom": -0.216, "structure_is_from": "the Materials Project"}, {"formula": "Ba2ZnSi3", "space_group": "Fmmm", "share_of_atoms": 0.318, "formation_energy_eV_per_atom": -0.501, "structure_is_from": "Alexandria"}, {"formula": "BaGa4", "space_group": "I4/mmm", "share_of_atoms": 0.25, "formation_energy_eV_per_atom": -0.509, "structure_is_from": "the Materials Project"}, {"formula": "BaZn2Si2", "space_group": "I4/mmm", "share_of_atoms": 0.103, "formation_energy_eV_per_atom": -0.352, "structure_is_from": "the Materials Project"}], "energy_above_that_mixture_meV_per_atom": 23}, "structure": {"cell": {"a": 4.441, "c": 10.687}, "sites": [["Ba", "2a", 0, 0, 0], ["Zn", "4b", 0, 0.5, 0.2489], ["Ga", "2a", 0, 0, 0.3805], ["Si", "2a", 0, 0, 0.6217]], "relaxed_in": "r²SCAN", "before_relaxation": {"source": "a calculated one from the Open Quantum Materials Database", "space_group": "I4mm", "cell": {"a": 4.465, "c": 10.8}, "sites": [["Ba", "2a", 0, 0, 0], ["Zn", "4b", 0, 0.5, 0.2475], ["Ga", "2a", 0, 0, 0.3802], ["Si", "2a", 0, 0, 0.6208]]}}, "notes_on_the_results": {"notes": ["No lower state came from starting with parallel spins."]}, "run_times": {"relaxation_and_ground_state": ["The learned potential PET-MAD, first guess at the structure, which DFT may not use (5 atoms): 10 s on 4 vCPUs (AMD EPYC).", "r²SCAN single point, 5 runs (5 atoms): from 7 s (75 k-points, spin-polarised) to 13 s (864 k-points) on 4 vCPUs (AMD EPYC), summing to 48 s.", "r²SCAN relaxation, 2 runs (5 atoms, 5 steps): 15 s (400 k-points) and 17 s (864 k-points) on 4 vCPUs (AMD EPYC).", "r²SCAN single point with band energies (5 atoms, 512 k-points, bands at 184 k-points): 18 s on 4 vCPUs (AMD EPYC).", "Together these used 7.2 vCPU-minutes."]}}